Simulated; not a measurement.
{"formula": "Ca5Al6O14", "space_group": "Cmc2_1", "property": "surface energy and band edges", "of": {"face": "(1 1 0)", "termination": "half a plane of Al2O4, with Ca at 0.32 Å beneath it as cut"}, "method": {"name": "r²SCAN on a slab", "program": "dft"}, "notes": ["The cut leaves half of one plane on each side, and a face that ends in a whole plane can have very different values.", "The slab is bare and stoichiometric. A learned potential (PET-OMat) chose its cut and starting positions, from which r²SCAN relaxed it, with its middle held.", "The remaining notes are on the crystal's structure and ground state.", "The gap in r²SCAN is typically 20 to 30% too narrow, by our tests."], "caution": "Some of these results are doubtful; see the notes after them.", "structure": {"cell": {"a": 11.265, "b": 10.978, "c": 10.284}, "sites": [["Ca", "4a", 0, 0.0246, 0], ["Ca", "8b", 0.1417, 0.3182, 0.0423], ["Ca", "8b", 0.1586, 0.3936, 0.4917], ["Al", "4a", 0, 0.201, 0.3018], ["Al", "4a", 0, 0.4988, 0.7784], ["Al", "8b", 0.1434, 0.1459, 0.7325], ["Al", "8b", 0.2442, 0.0985, 0.2657], ["O", "4a", 0, 0.1272, 0.6737], ["O", "4a", 0, 0.1987, 0.1328], ["O", "4a", 0, 0.3544, 0.3527], ["O", "4a", 0, 0.4929, 0.1093], ["O", "8b", 0.1271, 0.4358, 0.8562], ["O", "8b", 0.1263, 0.1317, 0.3702], ["O", "8b", 0.1593, 0.1488, 0.9015], ["O", "8b", 0.2152, 0.2766, 0.6656], ["O", "8b", 0.2261, 0.0249, 0.6565]], "relaxed_in": "r²SCAN", "starting_structure": "a measured one from the Crystallography Open Database", "slab": {"atoms": 150, "thickness_A": 23.6, "surface_cell": {"a": 7.86, "b": 10.28, "gamma": 90.0}}}, "values": {"surface_energy_J_per_m2": null, "ionisation_energy_eV": null, "electron_affinity_eV": null}, "ground_state": {"method": "r²SCAN", "program": "dft", "energy_above_hull_meV_per_atom": 0, "magnetic_order": "none"}, "notes_on_the_results": {"notes": ["More than 3.5 Å below the face, neighbouring atoms move 0.5 Å against each other as the slab relaxes, so it may no longer be a piece of this crystal. So its figures are unreliable, and none is given as a value.", "The cut breaks 9.9 Ca–O (2.31 to 2.56 Å) and 4.9 Al–O (1.78 Å) bonds per nm², besides 4.9 Ca–O (3.16 to 3.20 Å) contacts, for the two new faces together."], "on_the_method": {"known_error": "None applies, since it gives no value."}}, "run_times": {"this_property": ["The learned potential PET-OMat, first guess at the structure, which DFT may not use (50 atoms): 15 s on 4 vCPUs (AMD EPYC).", "The learned potential PET-OMat, screening and relaxations of candidate slabs, 6 runs: from 3.1 min (at most 128 atoms, 1 face) to 16 min (at most 200 atoms, 8 faces) on 16 vCPUs (AMD EPYC), summing to 42 min.", "r²SCAN relaxation in a fixed cell, 6 runs (cell with vacuum): from 47 s (100 atoms, 4 k-points, 6 steps) to 2.1 min (150 atoms, 6 k-points, 5 steps) on 16 vCPUs (AMD EPYC), summing to 7.9 min.", "r²SCAN single point, 14 runs: from 21 s (50 atoms, 3×3×3 k-mesh) to 3.1 min (100 atoms, 49 k-points, cell with vacuum) on 16 vCPUs, summing to 15 min.", "r²SCAN single point, 4 runs (50 atoms): from 42 s (20 k-points) to 70 s (24 k-points) on 4 vCPUs (AMD EPYC), summing to 3.7 min.", "r²SCAN single point with band energies, 3 runs (150 atoms, cell with vacuum): from 2.4 min (4 k-points, bands at 12 k-points) to 4.5 min (6 k-points, bands at 14 k-points) on 16 vCPUs (AMD EPYC), summing to 9.3 min.", "r²SCAN single point with band energies, 2 runs (50 atoms, bands at 1 k-point): 23 s (8 k-points) and 36 s (16 k-points) on 4 vCPUs (AMD EPYC).", "HSE06 single point (50 atoms, 8 k-points): 32 s on 16 vCPUs (AMD EPYC).", "HSE06 single point, 2 runs (100 atoms, 4 k-points, cell with vacuum): 29 to 46 min each on 32 vCPUs.", "Together these used 61 vCPU-hours.", "These runs were for 5 cuts of its faces together."]}}